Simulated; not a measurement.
{"title": "The binding of Ti–S pairs in Ru", "host": {"structure": "hexagonal close-packed", "space_group": "P6_3/mmc (194)", "sites_in_the_supercell": 96, "its_shortest_side_Å": 10.8}, "method": "Plane-wave PAW DFT in VASP 6.6.1, at 0 K and with no zero-point energy, in one periodic supercell of the ideal crystal. The learned potential PET-MAD proposed starts, and r²SCAN relaxed them. PBEsol and RPBE are single points on those structures, scaled to each one's own volume, and might themselves prefer others. All three share r²SCAN's corrections for a denser k-mesh and for elastic images. Relaxations were at a fixed lattice, at 420 eV on a 3×3×2 shifted mesh. The pairs' began shaken, and any symmetry that they nearly ended with was then made exact. The guests' values are from final single points at 500 eV, on a 4×4×4 shifted mesh, with Gaussian smearing of 0.2 eV extrapolated to none. The denser mesh is 6×6×6 shifted, with r²SCAN's density held, so VASP warns of its stress and forces, which aren't used. The ratios of the host's axes are r²SCAN's in our DFT code, another code. The potential relaxed 30 placings of the pair, and r²SCAN 6 of those: the nearest few, and the potential's lowest. So a lower form, or a bound one further apart, can have been missed. Of the forms that the potential's lowest led to, 1 lay over 0.12 eV above r²SCAN's lowest at the relaxations' settings, and went no further. Sites are compared without the correction for images, with a replaced atom going to the bulk. Alone, Ti was first relaxed without spin, and then given a starting moment in the final point. No lone moment over 0.15 μB lasted, and the pairs ran without spin. A run with spin began with a few cycles of PBEsol+U, which aren't meant to converge, so that its moments started full. No value has a U.", "definitions": "A binding energy is the total energy of the two lone guests' cells, less that of the pair's cell and the perfect one, so it's positive where they attract. It's corrected for each cell's elastic energy with its periodic images, by point dipoles in an anisotropic continuum, from r²SCAN's stresses and stiffness in all three methods. Each guest is on the site that r²SCAN found lowest for it alone, of those listed as tried, and may shift in a pair. Only the lowest place of each sort is given, and another, such as a second kind of void, can lie within 0.03 eV. The host lacks only the atoms that the guests replace. No further vacancy, antisite or third guest takes part, and nothing precipitates, though any of those may lie far lower. Spins are collinear, with no spin–orbit coupling. A relaxation volume is that by which the free crystal would swell, and a moment is that in the atom's own sphere. A guest's neighbours are the host's atoms up to 0.35 Å beyond its nearest. A lone guest's offset of under 0.1 Å from its site may only be left from a shaken start.", "lab_check": "Pairs of two substitutional guests narrowly missed one of our marks against measurements. For five first-neighbour pairs of In in Cu and Ag, measured by perturbed angular correlation (tabulated by Baumvol et al., Phys. Rev. B 22, 5115), r²SCAN's mean error is 0.032 eV, or 29% of their mean binding, where the mark was 30%. But its mean error in their differences is 78% of the mean difference, where the mark was 70%. The sign is right in those five, and in five of six others of In in Ag (measured by Sternik and Królas). The sixth, In–Mn, attracts in the lab, while r²SCAN finds next to no binding. No other host, and no non-metal guest, was checked.", "known_errors": "The cell's size is probably the largest error. Going from 108 to 256 atoms moved r²SCAN's binding energy of the closest pair by 0.004 eV (2%) for Al–Al in Cu and 0.005 (10%) for Cu–Cu in Al, but by 0.08 (48%) for Ti–O in Al, whose greatest fell by 0.06 (60%). So one of under about 0.1 eV may be the cell's, even where the methods agree. Relaxing at the coarser settings can leave 0.02 eV, which is 20% of a weak binding of 0.1 eV. In five cases, denser meshes moved r²SCAN's by up to 0.024 eV (at most 14% of a case's largest), and the other two methods', with the shared correction, by up to 0.04 (at most 42%). In two, a higher cutoff with harder datasets moved them by up to 0.008 eV (5%). Those tests moved a lone guest's relaxation volume by up to 1.3 Å³ (20%). A harder search with the same potential, from another seed, found no lower pair in 6 of 6 cases. All these tests were in Al or Cu, but for one of the self-consistent mesh in Mo. Halving the smearing moves a binding energy by 0.005 eV on average (5% of a weak one), and by up to 0.025. No second code has repeated these values.", "host's_volume_per_atom_Å³": {"r²SCAN": 13.56, "PBEsol": 13.33, "RPBE": 13.97}, "lone_guests_in_r²SCAN": {"Ti": {"site": "in place of Ru", "neighbours_Å": "6 Ru at 2.66, 6 Ru at 2.73", "off_its_site_Å": 0.0, "Bader_charge": 1.43, "moment_μB": 0.0, "relaxation_volume_Å³": 1.8, "principal_elastic_dipoles_eV": [3.2, 3.2, 5.5]}, "S": {"site": "in place of Ru", "other_sites_tried_eV_above_it": {"between the sites": 2.09}, "neighbours_Å": "2 Ru at 2.36, 4 Ru at 2.54", "off_its_site_Å": 0.48, "Bader_charge": -0.54, "relaxation_volume_Å³": 1.4, "principal_elastic_dipoles_eV": [1.6, 1.9, 5.2]}}, "pairs": [{"distance_Å": 2.6, "binding_energy_eV": {"r²SCAN": 0.199, "PBEsol": 0.185, "RPBE": 0.179}, "of_which_the_corrections_eV": {"for_images": 0.003, "to_the_densest_mesh": -0.019}, "r²SCAN": {"their_sites'_distance_Å": 2.71, "shared_neighbours": 2, "change_in_relaxation_volume_Å³": 0.1, "host's_largest_move_Å": 0.1, "Ti": {"neighbours_Å": "3 Ru at 2.65, 1 Ru at 2.67, 1 Ru at 2.69, 1 Ru at 2.70, 1 Ru at 2.72, 1 Ru at 2.73, 1 Ru at 2.74, 1 Ru at 2.75, 1 Ru at 2.81", "off_its_site_Å": 0.07, "Bader_charge": 1.42}, "S": {"neighbours_Å": "1 Ru at 2.28, 1 Ru at 2.39, 1 Ru at 2.44, 1 Ru at 2.54", "off_its_site_Å": 0.48, "Bader_charge": -0.62}}}, {"distance_Å": 2.62, "binding_energy_eV": {"r²SCAN": 0.295, "PBEsol": 0.288, "RPBE": 0.27}, "of_which_the_corrections_eV": {"for_images": 0.002, "to_the_densest_mesh": -0.025}, "r²SCAN": {"their_sites'_distance_Å": 2.65, "shared_neighbours": 1, "change_in_relaxation_volume_Å³": 0.1, "host's_largest_move_Å": 0.07, "Ti": {"neighbours_Å": "1 Ru at 2.66, 3 Ru at 2.68, 2 Ru at 2.70, 1 Ru at 2.71, 1 Ru at 2.72, 1 Ru at 2.74, 1 Ru at 2.75, 1 Ru at 2.76", "off_its_site_Å": 0.05, "Bader_charge": 1.43}, "S": {"neighbours_Å": "1 Ru at 2.35, 1 Ru at 2.40, 1 Ru at 2.41, 1 Ru at 2.42", "off_its_site_Å": 0.51, "Bader_charge": -0.61}}}, {"distance_Å": 2.67, "binding_energy_eV": {"r²SCAN": 0.343, "PBEsol": 0.328, "RPBE": 0.313}, "of_which_the_corrections_eV": {"for_images": 0.002, "to_the_densest_mesh": -0.026}, "r²SCAN": {"their_sites'_distance_Å": 2.65, "shared_neighbours": 2, "change_in_relaxation_volume_Å³": 0.1, "host's_largest_move_Å": 0.07, "Ti": {"neighbours_Å": "2 Ru at 2.66, 2 Ru at 2.69, 1 Ru at 2.70, 2 Ru at 2.73, 4 Ru at 2.74", "off_its_site_Å": 0.06, "Bader_charge": 1.43}, "S": {"neighbours_Å": "2 Ru at 2.39, 2 Ru at 2.40", "off_its_site_Å": 0.5, "Bader_charge": -0.61}}}, {"distance_Å": 3.26, "binding_energy_eV": {"r²SCAN": 0.031, "PBEsol": 0.015, "RPBE": 0.027}, "of_which_the_corrections_eV": {"for_images": 0.002, "to_the_densest_mesh": -0.022}, "r²SCAN": {"their_sites'_distance_Å": 3.79, "shared_neighbours": 4, "change_in_relaxation_volume_Å³": 0.3, "host's_largest_move_Å": 0.06, "Ti": {"neighbours_Å": "1 Ru at 2.64, 2 Ru at 2.66, 1 Ru at 2.67, 2 Ru at 2.69, 2 Ru at 2.72, 2 Ru at 2.73, 2 Ru at 2.75", "off_its_site_Å": 0.02, "Bader_charge": 1.42}, "S": {"neighbours_Å": "2 Ru at 2.36, 2 Ru at 2.37", "off_its_site_Å": 0.55, "Bader_charge": -0.54}}}, {"distance_Å": 3.75, "binding_energy_eV": {"r²SCAN": -0.02, "PBEsol": -0.054, "RPBE": -0.008}, "of_which_the_corrections_eV": {"for_images": 0.008, "to_the_densest_mesh": 0.001}, "r²SCAN": {"their_sites'_distance_Å": 4.27, "shared_neighbours": 3, "change_in_relaxation_volume_Å³": 0.7, "host's_largest_move_Å": 0.07, "Ti": {"neighbours_Å": "3 Ru at 2.66, 3 Ru at 2.67, 6 Ru at 2.74", "off_its_site_Å": 0.0, "Bader_charge": 1.43}, "S": {"neighbours_Å": "1 Ru at 2.29, 1 Ru at 2.30, 1 Ru at 2.32", "off_its_site_Å": 0.52, "Bader_charge": -0.51}}}], "greatest_binding_energy_of_these_eV": {"r²SCAN": 0.343, "PBEsol": 0.328, "RPBE": 0.313}, "the_methods'_agreement": {"r²SCAN's_lowest_form_within_0.15_Å_of_the_closest": "attracts in r²SCAN, PBEsol and RPBE", "each_method's_lowest_form": "attracts in r²SCAN, PBEsol and RPBE", "methods_that_prefer_another_form_than_r²SCAN's_by_over_0.02_eV": "none"}, "pairing_constant": {"about": "The number of pairs over the product of the lone guests' numbers, all three counted per host atom, in a dilute solution at equilibrium. It's summed over the listed forms that bind, each by its number of orientations, and has no vibrational or magnetic entropy, so it's good only to an order of magnitude at best. It's less sure where a lone guest rattles on its site, as F does in Cu, whose 24 orientations could as well count as one. The guests may not move fast enough to reach it.", "log10_at_100_°C": {"r²SCAN": 5.1, "PBEsol": 4.9, "RPBE": 4.7}, "log10_at_400_°C": {"r²SCAN": 3.2, "PBEsol": 3.1, "RPBE": 3.0}}, "atoms_near_r²SCAN's_lowest_pair_Å": "Ti 0.00 0.00 0.00; S -1.70 -0.98 1.82; Ru -2.74 0.04 -0.08; Ru -1.34 -2.39 -0.08; Ru -4.07 -0.77 2.08; Ru -2.70 -3.14 2.08; Ru 1.42 -0.77 2.11; Ru 0.04 1.61 2.11; Ru 1.37 -0.77 -2.18; Ru 0.01 1.57 -2.18; Ru -1.34 -0.78 -2.21; Ru -1.35 2.37 -0.05; Ru 1.38 -2.36 -0.05; Ru 2.74 0.02 -0.06; Ru 1.38 2.36 -0.06; Ru -2.66 0.03 4.22; Ru -1.31 -2.32 4.22; Ru -2.70 1.64 2.08; Ru 0.07 -3.15 2.08; Ru 0.04 0.02 4.24; Ru -4.05 -2.34 -0.08", "doubts": ["Some of these results are doubtful; see the notes after them."], "notes_on_the_results": {"doubts": ["At 3.26 Å, the correction to the densest mesh is over half the size of r²SCAN's binding energy, and a denser one could change it again. The methods share that correction, so their agreement doesn't test it."]}, "run_times": ["a reference's energy against its size, by r²SCAN in VASP (2 atoms): 155 s on 32 vCPUs (AMD EPYC).", "a reference's energy against its size, by PBEsol in VASP (2 atoms): 89 s on 32 vCPUs (AMD EPYC).", "a reference's energy against its size, by RPBE in VASP (2 atoms): 108 s on 32 vCPUs (AMD EPYC).", "a relaxation by r²SCAN at the quick settings, in VASP, 12 runs (96 to 97 atoms): 1,445 to 15,301 s each on 32 vCPUs (AMD EPYC, Intel Xeon).", "the strained host, for its stiffness, by r²SCAN in VASP, 6 runs (2 atoms): 556 to 1,048 s each on 32 vCPUs (AMD EPYC).", "tests of the perfect cell for a distortion and a moment, by r²SCAN in VASP (96 atoms): 9,716 s on 32 vCPUs (AMD EPYC).", "a single point by r²SCAN at the final settings, and on a denser mesh with its density held, in VASP, 9 runs (96 to 97 atoms): 3,997 to 35,568 s each on 32 vCPUs (AMD EPYC, Intel Xeon).", "a search with the learned potential PET-MAD, 6 runs: 36 to 121 s each on 8 vCPUs (AMD EPYC, Intel Xeon).", "a single point by PBEsol at the final settings, in VASP, 8 runs (96 atoms): 826 to 5,883 s each on 32 vCPUs (AMD EPYC).", "a single point by RPBE at the final settings, in VASP, 8 runs (96 atoms): 623 to 6,247 s each on 32 vCPUs (AMD EPYC, Intel Xeon)."]}